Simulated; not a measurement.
{"formula": "Hf7ZrO16", "space_group": "P1", "property": "point defect", "of": {"defect": "interstitial Zr"}, "method": {"name": "HSE06 supercell at one k-point, with the atoms held where r²SCAN left them after a search in PBEsol, and corrected for its size", "program": "VASP 6.6.1, with our DFT code for the band gap and the permittivities, and pydefect 0.10.1 for the correction", "known_error": "This sort of defect wasn't checked systematically, but donors' levels deeper than 0.1 eV were 0.3 eV from measured ones on average, and anion vacancies' 0.5 eV."}, "notes": ["Charges from +4 to 0 were calculated, in a supercell of 96 atoms whose images lie 10.1 Å apart. There, at one mean-value k-point, away from Γ, VASP relaxed eleven defect structures with PBEsol, and then, with r²SCAN, the best at each charge that the defect held. A relaxation stops, often at its first step in the second functional, once it is predicted to gain under 4 meV more in the first or 8 meV in the second, and that gain is counted. One that runs out of steps may have up to 50 meV left. The size correction (after Kumagai and Oba) uses a static permittivity of 20 to 24 by axis.", "Each charge's spin was chosen in PBEsol, at a k-point that splits degenerate levels, so a higher one may be the true one. Only its likeliest places were calculated, so a lower one may have been missed. Only the nearest neighbours are listed, so longer bonds may be left out.", "The remaining notes are on the crystal's structure and ground state.", "The gap in r²SCAN is typically 20 to 30% too narrow, by our tests."], "caution": "Some of these results are doubtful; see the notes after them.", "structure": {"cell": {"a": 7.137, "b": 7.146, "c": 7.276, "alpha": 119.25, "beta": 119.16, "gamma": 90.33}, "sites": [["Hf", "1a", 0, 0, 0], ["Hf", "1a", 0.0167, 0.0165, 0.4999], ["Hf", "1a", 0.0326, 0.5323, 0.5653], ["Hf", "1a", 0.0493, 0.5493, 0.065], ["Hf", "1a", 0.4997, 0.4991, 0.0001], ["Hf", "1a", 0.5324, 0.0313, 0.5646], ["Hf", "1a", 0.5497, 0.0486, 0.0646], ["Zr", "1a", 0.5174, 0.5161, 0.5013], ["O", "1a", 0.0004, 0.8604, 0.6645], ["O", "1a", 0.1216, 0.3709, 0.7642], ["O", "1a", 0.1782, 0.928, 0.3012], ["O", "1a", 0.1861, 0.5481, 0.398], ["O", "1a", 0.3207, 0.1787, 0.1639], ["O", "1a", 0.3693, 0.7268, 0.8975], ["O", "1a", 0.389, 0.1384, 0.8005], ["O", "1a", 0.4096, 0.6602, 0.2634], ["O", "1a", 0.5011, 0.359, 0.6654], ["O", "1a", 0.6224, 0.8726, 0.7653], ["O", "1a", 0.6784, 0.4272, 0.2992], ["O", "1a", 0.6877, 0.0481, 0.3991], ["O", "1a", 0.8202, 0.6811, 0.1643], ["O", "1a", 0.8688, 0.2279, 0.8988], ["O", "1a", 0.8918, 0.6402, 0.802], ["O", "1a", 0.9104, 0.1598, 0.2646]], "relaxed_in": "r²SCAN", "starting_structure": "an ordered model of a disordered alloy, made by putting other elements into a structure from the Materials Project or the Crystallography Open Database and relaxing it with the learned potential PET-OMat"}, "values": {"host_band_gap_eV": 5.91, "stable_charges": [4, 3, 2, 1, 0], "further_charges_may_be_stable": true, "transition_levels": [{"charges": "+4/+3", "above_valence_band_eV": 3.73, "below_conduction_band_eV": 2.18}, {"charges": "+3/+2", "above_valence_band_eV": 3.83, "below_conduction_band_eV": 2.07}, {"charges": "+2/+1", "above_valence_band_eV": 3.83, "below_conduction_band_eV": 2.07}, {"charges": "+1/0", "above_valence_band_eV": 4.22, "below_conduction_band_eV": 1.69}]}, "ground_state": {"method": "r²SCAN", "program": "our DFT code", "energy_above_hull_meV_per_atom": 20, "magnetic_order": "none"}, "notes_on_the_results": {"notes": ["VASP then ran HSE06 on five of the defect's structures and on the perfect cell, with the atoms held. Those are the states that were stable in r²SCAN or might become so, and the hybrid hasn't tested any other charge. The valence-band top is the perfect cell's highest level, moved by r²SCAN's step from its k-point to the true top, and the gap of 5.9 eV is HSE06's by our DFT code. These values leave out spin–orbit coupling, which narrows the ground state's gap by 0.04 eV.", "As the Fermi level rises through the gap, the defect's charge goes from +4 to +3, then +2, then +1, then 0. (+4/+3) lies 3.73 eV above the valence-band top and 2.18 eV below the conduction-band bottom. (+3/+2) lies 3.83 eV above the valence-band top and 2.07 eV below the conduction-band bottom. (+2/+1) lies 3.83 eV above the valence-band top and 2.07 eV below the conduction-band bottom. (+1/0) lies 4.22 eV above the valence-band top and 1.69 eV below the conduction-band bottom. No negative state was found to be stable in the gap.", "Counting from the valence-band top, the study from r²SCAN's energies, in the same gap, has (+4/+3) at 3.63 eV; (+3/+1) at 3.73 eV; (+1/0) at 4.12 eV.", "At a charge of +4, it has 6 O at 1.97 to 2.16 Å. At a charge of +3, with one unpaired electron and 78% of the atoms' spin on one Zr and one Hf, it has 6 O at 2.02 to 2.22 Å. At a charge of +2, it has 7 O at 2.04 to 2.43 Å. At a charge of +1, with one unpaired electron and 48% of the atoms' spin on one Zr, it has 8 O at 2.13 to 2.57 Å, and one O atom has moved 0.7 Å away from it. At a charge of 0, it has 8 O at 2.17 to 2.59 Å and 1 Hf at 2.64 Å, and one O atom has moved 0.8 Å away from it.", "Where Zr has a partly filled d or f shell, its levels are less sure, since its structures and spins are r²SCAN's, and a hybrid too can misplace such a shell. No run was made at a negative charge, since the search stops where PBEsol shows no level of the defect's own for more electrons, so such a state isn't ruled out.", "The charges +3 and +2 are stable by 0.05 eV at most, which is within this method's error, so they may not all be stable. HSE06 often makes so wide a gap too narrow, by a few tenths of an eV or, in the widest, by over 2 eV, so levels may lie further from one edge or both than is given, and one just inside the true gap may be missed."]}, "run_times": {"this_property": ["Our DFT code, r²SCAN single point (24 atoms, 48 k-points): 9 s on 16 vCPUs (AMD EPYC).", "Our DFT code, HSE06 single point with band energies (24 atoms, 3×3×3 k-mesh, bands at 3 k-points): 2.9 min on 16 vCPUs (AMD EPYC).", "Our DFT code, r²SCAN single point with band energies (24 atoms, 4×4×4 k-mesh, bands at 4 k-points): 17 s on 16 vCPUs (AMD EPYC).", "Our DFT code, r²SCAN DFPT Γ-point phonons, permittivity and Born charges with their ground state (24 atoms, 48 k-points, 48-point k-mesh for the density and further k-points of its own for the field's response): 2.4 min on 16 vCPUs (AMD EPYC).", "pydefect, finite-size charge corrections, 17 runs: 2 to 3 s each on 4 vCPUs, summing to 35 s.", "Its runs, timed or not, include those on the perfect crystal, and the semilocal search for the defect's structures."]}}